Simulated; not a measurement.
{"formula": "Ag3SbF8", "space_group": "C222", "property": "effective masses", "method": {"name": "r²SCAN+rVV10 without spin–orbit coupling or phonons, as the bare bands' conductivity masses, averaged over each edge's carriers at 300 K", "program": "The DFT code and BoltzTraP2 26.3.1"}, "notes": ["A carrier's mass is the harmonic mean over directions.", "The distance to the next band is the least at one k-point, among the states within 0.1 eV of the edge.", "Spin–orbit coupling on its heavy atoms can change the masses markedly.", "Values are capped at 50 mₑ. A heavier mass is only rough, and the interpolation's noise can make it far too light.", "Coordinates of k are in the reciprocal axes of the conventional cell.", "The remaining notes are on the crystal's structure and ground state.", "r²SCAN+rVV10 puts Cu's and Ag's filled d levels too high, so such a compound's gap is typically 1 to 2 eV too narrow, and can close."], "caution": "Some of these results are doubtful; see the notes after them.", "values": {"electron_mass_mₑ": 0.71, "electron_masses_by_direction_mₑ": {"along b": 0.64, "along c": 0.71, "along a": 0.8}, "electron_density_of_states_mass_mₑ": 0.71, "effective_density_of_conduction_states_at_300_K_per_cm3": 1.5e+19, "conduction_bottom_at": "Γ", "distance_to_the_next_conduction_band_eV": 1.46, "hole_mass_mₑ": 6.6, "hole_masses_by_direction_mₑ": {"along a": 2.9, "along c": 9.4, "along b": "over 50"}, "hole_density_of_states_mass_mₑ": 11, "effective_density_of_valence_states_at_300_K_per_cm3": 9.3e+20, "valence_top_at": "Γ", "distance_to_the_next_valence_band_eV": 0.21}, "structure": {"cell": {"a": 5.706, "b": 7.759, "c": 8.963}, "sites": [["Ag", "2a", 0, 0, 0], ["Ag", "4k", 0.25, 0.25, 0.8007], ["Sb", "2d", 0, 0, 0.5], ["F", "4g", 0, 0.2712, 0], ["F", "4h", 0, 0.2425, 0.5], ["F", "8l", 0.2308, -0.0045, 0.6535]], "relaxed_in": "r²SCAN+rVV10", "starting_structure": "a calculated one from the Alexandria database"}, "ground_state": {"method": "r²SCAN+rVV10", "program": "dft", "energy_above_hull_meV_per_atom": 129, "magnetic_order": "none"}, "notes_on_the_results": {"notes": ["Holes, whose edge lies at Γ: 2.94 mₑ along a, 9.43 along c and 200 along b, with a harmonic mean of 6.64. Their density-of-states mass, with all bands and valleys, is 11.1 mₑ. At the edge's own wavevector, the next band lies 0.36 eV lower. Among the states within 0.1 eV of the edge, that vertical distance falls to about 0.21 eV.", "With spin–orbit coupling the valence top is at a point near k = (0, 0.5, 0), so the holes' masses may differ from these.", "The gap of these bands, 1.58 eV, is well under HSE06's with spin–orbit coupling, 2.90, so their edges may be other states than the real ones, or have other shapes.", "The remaining notes are on the crystal's structure and ground state.", "The crystal's relaxation moved far from the starting structure.", "The crystal's strongest bonds, judged by their lengths, formed layers before its relaxation, and now form a three-dimensional network."], "on_the_method": {"known_error": "We have no test on bands as narrow as its holes', whose masses depend strongly on the functional, and whose real carriers often hop as small polarons."}}, "run_times": {"this_property": ["r²SCAN+rVV10 single point with band energies, 5 runs (12 atoms, 48 k-points): from 7 s (bands at 60 k-points) to 25 s (bands at 320 k-points) on 16 vCPUs (AMD EPYC), summing to 78 s.", "r²SCAN+rVV10 single point with band energies (12 atoms, 48 k-points, bands at 1 k-point): 11 s on 4 vCPUs (AMD EPYC).", "BoltzTraP2, band interpolation and Boltzmann transport (12 atoms, 4 bands, 368 irreducible k-points): 8 s on 4 vCPUs (AMD EPYC).", "Together these used 22 vCPU-minutes."]}}